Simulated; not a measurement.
{"formula": "La2IrSn4", "space_group": "Amm2", "property": "optical response and colour of a metal", "method": {"name": "r²SCAN", "program": "dft", "known_error": "In our tests on 21 metals, its reflectance near 633 nm missed the measured one by 4 percentage points in the median, but by 19 to 28 in copper, TiN and AuAl₂, and in an earlier test by 38 in VN."}, "notes": ["The spectrum is that of independent particles, without local fields or spin–orbit coupling. The free electrons' damping isn't calculated, but taken as 0.1 eV. The transitions between bands are smeared by 0.1 eV, and their lifetimes, which would smooth peaks and dips, are left out.", "A reflectance is a flat surface's at normal incidence, and the colour is that of its mirror reflection in daylight. They and ε are means over polarisations. The film is free-standing and has that mean ε, and the sunlight is AM1.5G. The sphere is far smaller than the wavelength, and a value for a range is a mean over photon energy.", "r²SCAN misplaces the f levels of La, so the transitions from or to them are unreliable.", "The lowest plasmon is taken as the first energy at which ε₁ rises through zero with an ε₂ under 2, or under 5 if that zero is sharp. The strongest peak of energy loss can lie far higher. Over 8 eV ε₁ often grazes zero, so the plasmon can be many eV wide, and another zero could have counted. Its energy hasn't been tested against measurement."], "structure": {"cell": {"a": 4.593, "b": 4.624, "c": 17.909}, "sites": [["La", "2a", 0, 0, 0], ["La", "2b", 0.5, 0, 0.2148], ["Ir", "2a", 0, 0, 0.7945], ["Sn", "2a", 0, 0, 0.367], ["Sn", "2a", 0, 0, 0.6506], ["Sn", "2b", 0.5, 0, 0.5475], ["Sn", "2b", 0.5, 0, 0.8664]], "relaxed_in": "r²SCAN", "starting_structure": "a calculated one from the Materials Project"}, "values": {"unscreened_plasma_energy_of_free_electrons_eV": 3.33, "least_unscreened_plasma_energy_over_polarisations_eV": 2.11, "polarisation_of_plasmon_and_onset": "along a", "lowest_plasmon_eV": 12.9, "interband_onset_eV": null, "reflectance_percent": {"450 nm": 46, "550 nm": 47, "633 nm": 49, "650 nm": 49}, "permittivity_at_633_nm": {"ε1": 4.2, "ε2": 18}, "interband_ε2": {"0.5 eV": 38, "0.75 eV": 35, "1 eV": 20, "1.25 eV": 18, "1.5 eV": 18, "2 eV": 18, "3 eV": 14, "5 eV": 8.5}, "colour_CIELAB": {"L*": 74, "a*": 2, "b*": 2, "C*": 2}, "sunlight_absorbed_by_an_opaque_piece_percent": 49, "daylight_through_a_10_nm_film_percent": 28, "width_of_hyperbolic_range_eV": 0.0, "absorption_of_a_small_sphere_in_water_um2_per_um3": {"400 to 700 nm": 14, "700 to 1350 nm": 6.4}, "mean_interband_ε2_from_800_to_2500_nm": 24}, "ground_state": {"method": "r²SCAN", "program": "dft", "energy_above_hull_meV_per_atom": 50, "magnetic_order": "none"}, "notes_on_the_results": {"notes": ["The free electrons' plasma energy is 3.33 eV (3.9 along a, 3.7 along b and 2.1 along c). The plasmon is given for light polarised along a, where the crystal conducts best. That polarisation's ε₁ first rises through zero at 1.06 eV, but with an ε₂ of 18 that is too damped to count as a plasmon. The lowest zero that is sharp, or has little loss, is the plasmon at 12.90 eV.", "For light polarised along a, the ε₂ of the transitions between bands is already over 1 at 0.3 eV, the lowest energy that is looked at, so no onset is given. A clear window, in which it stays under 1 just above the plasmon, is looked for only where the plasmon lies under 5 eV.", "At 633 nm, depending on the polarisation, it reflects 47% along a, 48% along b and 51% along c, a contrast of 4 points.", "The absorption of a small sphere of it in water has no strong, clear peak between 0.5 and 5 eV, but rises to 63 μm² per μm³ by 5 eV. The sphere's plasmon needs ε₁ near −3.5 and a small ε₂.", "From 3.20 eV to 4.36 eV, ε₁ is negative for one polarisation and positive for another, and that is the widest of several such stretches. But to count as hyperbolic it has to be larger in size than ε₂ in both, and no such range is 0.05 eV wide. Within that stretch it comes nearest at 3.76 eV, where ε is −2.2 + 11i along a, 1.8 + 11i along b and −0.47 + 12i along c.", "The remaining notes are on the crystal's structure and ground state.", "The crystal lies 50 meV per atom above another structure of this formula, one built by analogy in space group Pnma."]}, "run_times": {"this_property": ["r²SCAN single point with independent-particle optics (7 atoms, 320 k-points, 160-point k-mesh for the optics, 131 bands, k·p interpolation between the k-points): 1.7 min on 4 vCPUs (AMD EPYC)."]}}